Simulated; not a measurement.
{"formula": "CaSn2O5", "space_group": "P-1", "property": "Seebeck coefficient against doping and temperature", "of": {"carriers": "holes"}, "method": {"name": "Boltzmann equation at a constant relaxation time, on HSE06's bands with spin–orbit coupling, as our own script fitted them to its levels and r²SCAN's", "program": "The DFT code and BoltzTraP2 26.3.1", "known_error": "In our only tests with gaps over 1 eV in r²SCAN, on three oxides and TiCoSb, whose gaps reach 2.2 eV, it fell short of all 14 measured coefficients, typically by a third."}, "notes": ["BoltzTraP2 interpolated the bands from 293 k-points that symmetry leaves distinct, and misses further points near the edges by about 2 meV.", "Each mass is that of one parabolic band with as many holes and the same conductivity or Seebeck coefficient.", "The values without an axis are for grains of all orientations side by side. In so low a symmetry the axes are the conductivity's principal ones, which are found anew at each doping and temperature.", "While one sign of carrier conducts, the coefficient depends on how the relaxation time changes with energy, and not on its length. The second set of values has scattering in proportion to the density of states, which in doped crystals missed measurements by more, nearly always falling short, and sometimes had the wrong sign.", "Doping only moves the Fermi level in the static crystal's bands, which is crude at 10²¹ per cm³. Phonon drag and polarons are left out, and whether the crystal can be so doped or so heated isn't calculated.", "The remaining notes are on the crystal's structure and ground state.", "The gap of an oxide of Zn, Cd, In or tetravalent Sn in r²SCAN is often half the real one."], "caution": "Some of these results are doubtful; see the notes after them.", "values": {"net_doping_per_cm3": [1e+18, 1e+19, 1e+20, 1e+21], "seebeck_coefficient_microvolt_per_K": {"300 K": [745, 547, 351, 165], "600 K": [812, 613, 415, 218], "900 K": [845, 647, 449, 250]}, "seebeck_coefficient_with_scattering_by_density_of_states_microvolt_per_K": {"300 K": [652, 454, 262, 105], "600 K": [763, 565, 368, 178], "900 K": [812, 613, 415, 220]}, "seebeck_coefficient_by_axis_microvolt_per_K": {"best conducting": {"300 K": [756, 558, 361, 172], "600 K": [813, 615, 416, 218], "900 K": [842, 644, 446, 247]}, "second": {"300 K": [741, 542, 346, 163], "600 K": [814, 615, 417, 221], "900 K": [849, 651, 452, 254]}, "third": {"300 K": [723, 524, 328, 146], "600 K": [803, 604, 406, 212], "900 K": [849, 650, 452, 256]}}, "conductivity_over_relaxation_time_1e18_per_ohm_m_s": {"300 K": [0.0071, 0.07, 0.69, 6.1], "600 K": [0.0045, 0.045, 0.45, 4.2], "900 K": [0.0033, 0.033, 0.33, 3.1]}, "conductivity_over_relaxation_time_by_axis_1e18_per_ohm_m_s": {"best conducting": {"300 K": [0.011, 0.11, 1.1, 10], "600 K": [0.0076, 0.076, 0.76, 7.1], "900 K": [0.0055, 0.055, 0.54, 5.1]}, "second": {"300 K": [0.0059, 0.059, 0.58, 5.0], "600 K": [0.0038, 0.038, 0.38, 3.5], "900 K": [0.0028, 0.028, 0.27, 2.6]}, "third": {"300 K": [0.004, 0.04, 0.39, 3.1], "600 K": [0.0022, 0.022, 0.22, 2.0], "900 K": [0.0016, 0.016, 0.16, 1.5]}}, "fermi_level_below_the_valence_band_top_eV": {"300 K": [-0.16, -0.1, -0.04, 0.03], "600 K": [-0.38, -0.26, -0.14, -0.02], "900 K": [-0.63, -0.45, -0.27, -0.08]}, "conductivity_mass_in_electron_masses": {"300 K": [4.0, 4.0, 4.1, 4.6], "600 K": [6.2, 6.2, 6.2, 6.7], "900 K": [8.6, 8.6, 8.7, 9.2]}, "seebeck_mass_in_electron_masses": {"300 K": [7.0, 7.0, 7.1, 7.0], "600 K": [5.9, 5.9, 5.8, 5.6], "900 K": [5.1, 5.1, 5.1, 4.9]}, "highest_power_factor_over_relaxation_time_1e10_W_per_m_K2_s": {"300 K": 17, "600 K": 20, "900 K": 19}, "doping_at_that_power_factor_per_cm3": {"300 K": 9e+20, "600 K": 1e+21, "900 K": 1e+21}, "seebeck_coefficient_at_that_power_factor_microvolt_per_K": {"300 K": 174, "600 K": 218, "900 K": 250}, "gap_of_these_bands_eV": 3.5}, "structure": {"cell": {"a": 5.417, "b": 6.108, "c": 7.461, "alpha": 108.29, "beta": 92.13, "gamma": 114.24}, "sites": [["Ca", "2i", 0.3464, 0.7024, 0.2499], ["Sn", "1a", 0, 0, 0], ["Sn", "1b", 0, 0, 0.5], ["Sn", "2i", 0.3706, 0.7363, 0.7628], ["O", "2i", 0.0256, 0.669, 0.871], ["O", "2i", 0.2032, 0.0309, 0.2626], ["O", "2i", 0.263, 0.8581, 0.5656], ["O", "2i", 0.3036, 0.371, 0.6477], ["O", "2i", 0.407, 0.1786, 0.9767]], "relaxed_in": "r²SCAN", "starting_structure": "a guess, made by putting other elements into another crystal's structure, and relaxing or resizing it with learned potentials"}, "ground_state": {"method": "r²SCAN", "program": "dft", "energy_above_hull_meV_per_atom": 68, "magnetic_order": "none"}, "notes_on_the_results": {"notes": ["The bands are r²SCAN's, corrected by a fit to HSE06's own levels at 52 k-points. Near the edges the fit misses a point that is left out of it by about 8 meV, on average.", "The bands have a gap of 3.50 eV, against a gap of 2.51 eV in r²SCAN with spin–orbit coupling.", "Within 0.3 eV of their top, the valence bands have maxima at a point near k = (0.06, 0.51, −0.35) (2 valleys), at the zone-boundary point k = (0.5, −0.5, 0) (one valley, 0.02 eV lower), at the zone-boundary point k = (0.5, 0, 0) (one valley, 0.03 eV lower), at the zone-boundary point k = (0, 0.5, −0.5) (one valley, 0.07 eV lower) and further off at other points. Here k is in the reciprocal axes of the conventional cell. Valleys with a barrier of under 15 meV between them count as one.", "The highest power factor is sought among the dopings of 10¹⁷ to 10²¹ per cm³ that give the coefficient the carriers' own sign, and leave the Fermi level within 0.5 eV of the gap. At 600 and 900 K it is still rising at one of those limits.", "The remaining notes are on the crystal's structure and ground state.", "Learned potentials relaxed some other structures of this formula and put them higher, and DFT didn't calculate them, so one may still be lower."]}, "run_times": {"this_property": ["r²SCAN+SOC single point with band energies, 6 runs (16 atoms, 60 k-points): from 18 s (bands at 10 k-points) to 42 s (bands at 100 k-points) on 16 vCPUs (AMD EPYC), summing to 3.1 min.", "Gaussian-process model of a hybrid's correction to the bands, 4 runs: 2 to 4 s each on 4 vCPUs (Intel Xeon), summing to 12 s.", "HSE06+SOC single point with band energies, 3 runs (16 atoms, 18 k-points, light settings): from 81 s (bands at 12 k-points) to 1.7 min (bands at 18 k-points) on 16 vCPUs (AMD EPYC), summing to 4.5 min.", "BoltzTraP2, band interpolation and Boltzmann transport (16 atoms, 14 bands, 293 irreducible k-points): 9 s on 4 vCPUs (Intel Xeon).", "BoltzTraP2, band interpolation and search for valleys (16 atoms, 14 bands, 293 irreducible k-points): 4 s on 4 vCPUs (Intel Xeon).", "Together these used 2.0 vCPU-hours."]}}